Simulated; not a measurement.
{"formula": "TaAl5", "space_group": "P6_322", "property": "relaxed structure and formation energy", "method": {"name": "r²SCAN", "program": "dft", "known_error": "On alloys and other crystals with few anions or none in our tests, it missed measured formation enthalpies by 0.05 eV per atom and volumes by 1.5% on average. Its competing phases and elements may have used any of our builds. Put on one zero, their energies agreed within 0.13 meV per atom in nine of ten, but about one magnetic run in fifty ended in another state."}, "notes": ["A learned potential took the relaxation's first steps, and DFT finished it. No distortion of lower symmetry was looked for, except any that an order of spins or orbitals brings, so the crystal may be unstable against one.", "The values with spin–orbit coupling rest on a further run, with no atom moved. All the others leave it out.", "The hull is built from a list of measured and predicted phases of these elements, in the same method. Most of those were relaxed by a learned potential and then loosely by DFT, which in a few left the potential's cell as it was.", "In our tests the cohesive energies of 22 transition metals missed by 0.4 eV per atom on average, and a compound carries its elements' errors in proportion.", "The states at the Fermi level are averaged over about 0.1 eV.", "A label such as Al1 counts that element's sites, in the structure's order.", "The formation energy is relative to bcc Ta and fcc Al.", "Our list of phases has no other structure of this formula, so none was compared."], "structure": {"cell": {"a": 4.964, "c": 8.964}, "sites": [["Ta", "2c", "1/3", "2/3", 0.25], ["Al", "2b", 0, 0, 0.25], ["Al", "2d", "1/3", "2/3", 0.75], ["Al", "6g", 0.664, 0, 0]], "relaxed_in": "r²SCAN", "before_relaxation": {"source": "a calculated one from the Alexandria database", "space_group": "P6_322", "cell": {"a": 4.997, "c": 9.043}, "sites": [["Ta", "2c", "1/3", "2/3", 0.25], ["Al", "2b", 0, 0, 0.25], ["Al", "2d", "1/3", "2/3", 0.75], ["Al", "6g", 0.6639, 0, 0]]}}, "values": {"formation_energy_eV_per_atom": -0.185, "energy_above_hull_meV_per_atom": 61, "cohesive_energy_eV_per_atom": 4.5, "band_gap_eV": 0.0, "states_at_fermi_level_per_eV_per_atom": 0.54, "unenhanced_sommerfeld_coefficient_mJ_per_K2_per_mol_of_atoms": 1.28, "density_g_per_cm3": 5.48, "volume_Å3_per_atom": 15.94, "magnetic_order": "none", "formation_energy_with_spin_orbit_eV_per_atom": -0.185, "band_gap_with_spin_orbit_eV": 0.0, "states_at_fermi_level_with_spin_orbit_per_eV_per_atom": 0.53, "dimensions_of_bonding": 3, "is_polar": false, "nearest_neighbours_Å": {"Al–Al": 2.78, "Ta–Al": 2.78}, "neighbours": {"Ta": "12 Al (6 at 2.78 and 6 at 2.87 Å) [cuboctahedron]", "Al1": "9 Al (6 at 2.79 and 3 at 2.87 Å) and 3 Ta at 2.87 Å [cuboctahedron]", "Al2": "9 Al (6 at 2.78 and 3 at 2.87 Å) and 3 Ta at 2.87 Å [cuboctahedron]", "Al3": "2 Ta at 2.78 Å and 10 Al at 2.78 to 2.89 Å [anticuboctahedron]"}, "lowest_mixture_of_other_formulas": [{"formula": "TaAl3", "space_group": "I4/mmm", "share_of_atoms": 0.667, "formation_energy_eV_per_atom": -0.369, "structure_is_from": "the Materials Project"}, {"formula": "Al", "share_of_atoms": 0.333}], "energy_above_that_mixture_meV_per_atom": 61}, "notes_on_the_results": {"notes": ["The relaxed crystal is itself among the listed phases, one from Alexandria.", "No lower state came from starting with parallel or opposed spins."]}, "run_times": {"relaxation_and_ground_state": ["The learned potential PET-MAD, first guess at the structure, which DFT may not use (12 atoms): 9 s on 4 vCPUs (AMD EPYC).", "r²SCAN single point, 10 runs: from 9 s (12 atoms, 192 k-points, light settings) to 49 s (24 atoms, 96 k-points, spin-polarised, light settings) on 4 vCPUs, summing to 3.3 min.", "r²SCAN relaxation, 2 runs (12 atoms, 5 steps): 10 s (320 k-points) and 14 s (600 k-points) on 4 vCPUs (Intel Xeon 6975P-C).", "r²SCAN single point with band energies (12 atoms, 320 k-points, bands at 125 k-points): 8 s on 16 vCPUs (AMD EPYC).", "r²SCAN single point with density of states (12 atoms, 144 k-points, 1,152-point k-mesh for the density of states): 8 s on 4 vCPUs (AMD EPYC 9R45).", "r²SCAN+SOC single point with density of states (12 atoms, 144 k-points, 1,152-point k-mesh for the density of states): 12 s on 16 vCPUs (AMD EPYC).", "Together these used 21 vCPU-minutes."]}}